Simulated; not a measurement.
{"property": "formation energy and charge levels of a defect in a 2D semiconductor or insulator", "host": "monolayer PtSe₂ (1T)", "formula": "PtSe2", "defect": "an adatom of Cl", "symbol": "Cl_ad", "series": ["Adatoms on monolayer PtSe₂, with what is put in changing", "Monolayers with Cl as an adatom, with the host changing"], "method": "Plane-wave PAW DFT in our DFT code, on a free-standing monolayer that repeats only in its plane, with no symmetry and no vibrations. r²SCAN+rVV10 made 87 rough relaxations in a cell of 36 sites at one k-point, from different sites, remade bonds, random moves and net spins, and from the lowest neutral shapes among 120 relaxations in the learned potential PET-MAD and in another. r²SCAN+rVV10 relaxed the lowest few at each charge in the main cell of 75 sites at Γ, and HSE06, which has no dispersion here, relaxed the lowest few of those, and each charge's shape at the next. r²SCAN+rVV10 also tried HSE06's lowest. rev-vdW-DF2 relaxed only r²SCAN+rVV10's lowest, or failing that HSE06's. Each of these three functionals has its own lattice, which is held. Forces were brought under 0.025 eV/Å. The charges from −2 to +2 were tried. The screened hybrid is a single point on HSE06's structure. It is r²SCAN with a share of exact exchange that follows the sheet's calculated screening, from 6% at short range to 100% at long range. Spin–orbit coupling is only in the values that name it, which are single points with any moment along the normal. Each listed charge's lowest state in the main cell was tested by our DFT code's search for lower electronic states. A charged cell is corrected to a lone defect by our own form of the dielectric-slab correction (after Komsa and others, Phys. Rev. X 4, 031044), with r²SCAN+rVV10's static polarisabilities and the far atoms' potentials.", "lab_check_and_known_error": "This kind missed its lab check for levels, sites and ionisation energies, and passed it for the type of doping. The levels were measured by tunnelling in Mo and W dichalcogenides on substrates, while these sheets are free, and are themselves uncertain by 0.1 to 0.35 eV. With spin–orbit shifts added, HSE06's one-electron levels missed 21 measured depths by 0.30 eV on average (14% of the gap, against a mark of 10%), mostly by being shallower, and ordered 87% of clearly different pairs rightly. Its charge transition levels missed 12 by 0.29 eV (15%), the screened hybrid's by 0.27 (14%), and both ordered only 55% rightly. HSE06 had the measured type of doping in 24 of 26 cases, and the site, shape or spin in 10 of 14, some of them measured on thicker crystals, and two hosts' ionisation energies missed by 3% on average. Before doubtful measurements were set aside those were 25 of 29, 10 of 15 and, for three hosts, 6%. No formation energy was checked against a measurement. In r²SCAN+rVV10, and mostly in Mo and W dichalcogenides, a cell about twice as large moved formation energies and levels by 0.02 eV on average (under 1% of the mean energy or gap), though a shallow carrier's can move by 0.2. In that functional VASP repeated 49 formation energies to 0.02 eV on average (0.7% of their mean size), and 99 levels to under 0.01 eV (0.3% of the gap). In 59 cases from across this kind, a search with three times the starts found an HSE06 state that was over 0.1 eV lower (4% of a typical gap) at 10 of 195 charges, by up to 0.85 eV, though at none in a Mo or W dichalcogenide.", "definitions": "A defect counts as named while its guests stay near their sites and no other atom leaves its own by most of a bond. Other defects of the same atoms, such as swaps, weren't searched in full. Charge transition levels are thermodynamic, between the lowest shapes and spins found at each charge, and include the weakly screened energy of charging a sheet in vacuum. Of the band gaps, only the screened hybrid's and G₀W₀'s have that energy too, so a level just beyond another method's edge (a negative depth) can be inside a free sheet's gap. The screened hybrid's depths can be a few tenths of an eV too large, as its gap is mostly wider than G₀W₀'s and lacks spin–orbit coupling. A substrate or a dielectric would narrow the gap, and make donors and acceptors shallower. A carrier spreads over the cell if its mean weight on the outer half of the atoms is over 60% of that on all. A charge that is only such a carrier isn't counted, and a method that doesn't hold a charge has no value for its levels. A defect that is positive at mid-gap acts as a donor, and one that is negative as an acceptor, while a neutral one may still be a deep trap. There two charges are given where a level lies within 0.1 eV, and a neutral defect's spread carrier counts as given up. The screening length is 2π times the in-plane polarisability. One-electron levels are Kohn–Sham eigenvalues above that method's valence band, aligned by the far atoms with no charge correction. They're among the ten bands on either side of the last filled one, less those that spread over the cell. Without spin or spin–orbit coupling each holds two electrons. HSE06's solid reservoirs have r²SCAN+rVV10's cells, which are scaled to its own minimum unless they hold layers, chains or molecules. In a limit that is rich in one of the host's elements, the monolayer sets the other's, and no further compound is considered. A method in which the monolayer is unstable against its elements has no such limits. Heights count from the bent sheet, and nearest atoms are in Å from the defect's middle, with z along the normal. Moments are Hirshfeld's. A small v is a vacancy.", "notes": ["HSE06 suits metals poorly, so its formation energies that rest on metallic Pt are less sure, though the levels don't rest on that. In HSE06, r²SCAN+rVV10 and rev-vdW-DF2 that metal has a cohesion of about 4.9, 6.1 and 5.9 eV an atom.", "At the charge +2, r²SCAN+rVV10 didn't hold a further hole at the defect.", "At the charge -2, r²SCAN+rVV10 didn't hold a further electron at the defect."], "host_values": {"lattice_constants_Å": {"HSE06": [3.692], "r²SCAN+rVV10": [3.684], "rev-vdW-DF2": [3.719]}, "bonds_in_HSE06_Å": {"Pt–Se": [2.5]}, "band_gap_eV": {"HSE06": 1.98, "screened hybrid": 2.47, "r²SCAN+rVV10": 1.57, "rev-vdW-DF2": 1.3, "r²SCAN+rVV10 with spin–orbit coupling": 1.4, "G₀W₀ from r²SCAN, on HSE06's structure": 2.35}, "valence_band_from_the_vacuum_eV": {"HSE06": -6.13, "screened hybrid": -6.44, "r²SCAN+rVV10": -5.95, "rev-vdW-DF2": -5.86, "r²SCAN+rVV10 with spin–orbit coupling": -5.75}, "static_screening_length_in_r²SCAN+rVV10_Å": 45.9, "formation_energy_eV_per_formula_unit": {"HSE06": -1.55, "r²SCAN+rVV10": -1.06, "rev-vdW-DF2": -0.88}}, "formation_energy_when_neutral_eV": {"from Cl₂ gas": {"HSE06": 0.3, "r²SCAN+rVV10": -0.01, "rev-vdW-DF2": -0.07}}, "energy_released_as_the_free_neutral_atom_joins_the_sheet_eV": {"HSE06": 1.01, "r²SCAN+rVV10": 1.32, "rev-vdW-DF2": 1.48}, "charge_with_the_Fermi_level_at_mid_gap": {"HSE06": "0", "screened hybrid": "0", "r²SCAN+rVV10": "0", "rev-vdW-DF2": "0 or -1"}, "charges_stable_within_the_gap": {"HSE06": [1, 0, -1], "screened hybrid": [1, 0, -1]}, "charge_transition_levels": [{"transition": "(+1/0)", "from_the_vacuum_eV": {"HSE06": -5.5, "screened hybrid": -5.6, "r²SCAN+rVV10": -5.61, "rev-vdW-DF2": -5.63, "r²SCAN+rVV10 with spin–orbit coupling": -5.61}, "above_the_valence_band_eV": {"HSE06": 0.63, "screened hybrid": 0.84, "r²SCAN+rVV10": 0.34, "rev-vdW-DF2": 0.23, "r²SCAN+rVV10 with spin–orbit coupling": 0.15}, "below_the_conduction_band_eV": {"HSE06": 1.35, "screened hybrid": 1.63, "r²SCAN+rVV10": 1.23, "rev-vdW-DF2": 1.07, "r²SCAN+rVV10 with spin–orbit coupling": 1.25}}, {"transition": "(0/-1)", "from_the_vacuum_eV": {"HSE06": -4.97, "screened hybrid": -5.03, "r²SCAN+rVV10": -5.04, "rev-vdW-DF2": -5.12, "r²SCAN+rVV10 with spin–orbit coupling": -5.03}, "above_the_valence_band_eV": {"HSE06": 1.16, "screened hybrid": 1.41, "r²SCAN+rVV10": 0.91, "rev-vdW-DF2": 0.74, "r²SCAN+rVV10 with spin–orbit coupling": 0.72}, "below_the_conduction_band_eV": {"HSE06": 0.82, "screened hybrid": 1.06, "r²SCAN+rVV10": 0.67, "rev-vdW-DF2": 0.56, "r²SCAN+rVV10 with spin–orbit coupling": 0.67}}], "agreement_of_the_methods": "HSE06, r²SCAN+rVV10 and rev-vdW-DF2 disagree on the sign of the formation energy from the elements, and span 0.37 eV, or 123% of the largest. HSE06, screened hybrid, r²SCAN+rVV10 and rev-vdW-DF2 agree on its charge at mid-gap, though a level lies close to there. From the vacuum, the 4 functionals' (+1/0) levels span 0.13 eV, or 7% of HSE06's gap. From the vacuum, the 4 functionals' (0/-1) levels span 0.15 eV, or 8% of HSE06's gap.", "states": [{"charge": 1, "method": "HSE06", "net_spin_μB": 0, "structure": "One Cl lies 2.03 Å beyond the sheet's outer plane of atoms, in line with a site of Se along the normal, with 1 Se at 2.17 Å.", "Bader_charges_e": ["Cl -0.29"], "one_electron_levels_in_the_gap_eV": {"HSE06": ["1.43: empty, 54% on Se, 33% on Pt, 12% on Cl"], "r²SCAN+rVV10 with spin–orbit coupling": ["0.79 (×2): empty"]}, "charge_correction_eV": 0.75, "nearest_atoms": ["Cl 0.00 0.00 3.36", "Se 0.00 0.00 1.19", "Pt -1.89 1.09 0.05", "Pt 1.89 1.09 0.05", "Pt 0.00 -2.19 0.05"]}, {"charge": 0, "method": "HSE06", "net_spin_μB": 1, "structure": "One Cl lies 2.09 Å beyond the sheet's outer plane of atoms, leaning from its nearest atom, with 1 Se at 2.35 Å.", "largest_moments_μB": ["Se 0.26", "Cl 0.24", "Pt 0.18", "Se 0.13"], "Bader_charges_e": ["Cl -0.40"], "one_electron_levels_in_the_gap_eV": {"HSE06": ["0.37: up, filled, 63% on Se, 22% on Pt, 15% on Cl", "1.32: down, empty, 54% on Se, 27% on Pt, 19% on Cl"], "r²SCAN+rVV10 with spin–orbit coupling": ["0.16: filled", "0.67: empty"]}, "nearest_atoms": ["Cl 0.00 0.00 3.44", "Se 0.00 -1.15 1.39", "Se -1.87 2.03 1.35", "Se 1.87 2.03 1.35", "Pt 1.85 -0.11 0.08", "Pt -1.85 -0.11 0.08"]}, {"charge": -1, "method": "HSE06", "net_spin_μB": 0, "structure": "One Cl lies 2.05 Å beyond the sheet's outer plane of atoms, in line with a site of Se on the sheet's far side along the normal, with 3 Se at 2.96 Å.", "Bader_charges_e": ["Cl -0.64"], "one_electron_levels_in_the_gap_eV": {"HSE06": ["0.15 (×3): filled, 65% on Se, 22% on Cl, 14% on Pt"], "r²SCAN+rVV10 with spin–orbit coupling": ["0.02 (×2): filled", "0.07 (×2): filled"]}, "charge_correction_eV": 0.9, "nearest_atoms": ["Cl 0.00 0.00 3.39", "Se 1.86 1.08 1.36", "Se -0.01 -2.15 1.36", "Se -1.87 1.08 1.36", "Pt 1.84 -1.06 0.06", "Pt -0.01 2.13 0.06", "Pt -1.85 -1.06 0.06"]}], "run_times": ["r²SCAN+rVV10 single point in our DFT code (36 atoms): 16 s on 4 vCPUs (AMD EPYC).", "r²SCAN+rVV10 rough relaxations of the search, up to eight in turn, in our DFT code, 17 runs (37 atoms): 140 to 6,062 s each on 4 vCPUs (AMD EPYC, Intel Xeon).", "relaxations with a learned potential, and not DFT (37 atoms): 27 s on one shared H100.", "relaxations with the learned potential PET-MAD, and not DFT (37 atoms): 76 s on 16 vCPUs (Intel Xeon).", "r²SCAN+rVV10 single point in our DFT code, 5 runs (75 to 76 atoms): 33 to 108 s each on 16 vCPUs (AMD EPYC).", "r²SCAN+rVV10 relaxation in our DFT code, 9 runs (76 atoms): 71 to 2,326 s each on 16 vCPUs (AMD EPYC, Intel Xeon).", "HSE06 single point in our DFT code (75 atoms): 15 s on one H200.", "HSE06 relaxation in our DFT code, 7 runs (76 atoms): 10 to 30 s each on one H200.", "HSE06 search for a lower electronic state in our DFT code, 3 runs (76 atoms): 23 to 42 s each on one H200.", "r²SCAN+rVV10 search for a lower electronic state in our DFT code, 3 runs (76 atoms): 202 to 262 s each on 16 vCPUs (AMD EPYC).", "screened hybrid single point in our DFT code (75 atoms): 23 s on one H200.", "screened hybrid single point with a search for a lower electronic state in our DFT code, 3 runs (76 atoms): 42 to 72 s each on one H200.", "rev-vdW-DF2 single point in our DFT code (75 atoms): 21 s on 16 vCPUs (AMD EPYC).", "rev-vdW-DF2 relaxation with a search for a lower electronic state in our DFT code, 3 runs (76 atoms): 62 to 132 s each on 16 vCPUs (AMD EPYC, Intel Xeon).", "r²SCAN+rVV10 spin–orbit single point in our DFT code (75 atoms): 12 s on one H100.", "r²SCAN+rVV10 spin–orbit single point with a search for a lower electronic state in our DFT code, 3 runs (76 atoms): 21 to 27 s each on one H200."]}